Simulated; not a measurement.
{"formula": "MgAlO(PO4)", "space_group": "P2_1/c", "property": "orbital make-up of the electronic states", "method": {"name": "r²SCAN, with Löwdin's projections of the states", "program": "our DFT code", "known_error": "In our tests on 61 crystals, our DFT code and VASP agreed within 0.05 eV on a centre and 1 point on a share nine times in ten, but another choice of orbitals often changes a share by 10 to 60% of itself, and typically moves a centre by 0.1 eV, or by 0.3 for an early metal's d and 0.7 for a metal's p."}, "notes": ["Our DFT code projects the states on free atoms' orbitals, made orthogonal by Löwdin's method, and our own script averages over energy, so counts and shares are approximate.", "A shell's centre is the mean energy of the middle 80% of its filled states, over all its element's atoms, and its marks are the means around their 10% and 90% points. Its count includes its share of the bonds, so a formally empty shell has one too.", "What a shell has below the lowest energy that is counted, as in the 2s bands of N, O and F, is left out, so its count can be short.", "Energies are from the valence-band top, and states are counted down to −12 eV. A shell may have gaps between its marks, so its centre is a mean and needn't be a level. Weight in a distant band can pull a mark far out, and the centre too.", "The shares of the highest filled and the lowest empty state are means over any states that are degenerate with them. Those within 0.3 eV can differ, since a flatter band nearby can outweigh that state.", "The remaining notes are on the crystal's structure and ground state.", "The gap in r²SCAN is typically 20 to 30% too narrow, by our tests."], "caution": "Some of these results are doubtful; see the notes after them.", "structure": {"cell": {"a": 7.125, "b": 10.326, "c": 5.262, "beta": 90.31}, "sites": [["Mg", "4e", 0.0204, 0.1426, 0.0928], ["Al", "4e", 0.3597, 0.1705, 0.6758], ["P", "4e", 0.2208, 0.5936, 0.913], ["O", "4e", 0.0896, 0.685, 0.0598], ["O", "4e", 0.1164, 0.5397, 0.6797], ["O", "4e", 0.2712, 0.2099, 0.9727], ["O", "4e", 0.2781, 0.0166, 0.5916], ["O", "4e", 0.3957, 0.6672, 0.828]], "relaxed_in": "r²SCAN", "starting_structure": "a calculated one from the Materials Project"}, "values": {"filled_shells": {"Al 3p": {"electrons_per_atom": 0.7, "centre_eV": -3.74, "lower_mark_eV": -7.2, "upper_mark_eV": -1.3}, "P 3p": {"electrons_per_atom": 1.0, "centre_eV": -5.19, "lower_mark_eV": -6.6, "upper_mark_eV": -2.6}, "O 2p": {"electrons_per_atom": 5.2, "centre_eV": -2.59, "lower_mark_eV": -6.2, "upper_mark_eV": -0.5}}, "shares_within_0.3_eV_of_the_valence_band_top_percent": {"O 2p": 98, "Al 3p": 1, "the rest": 1}, "shares_within_0.3_eV_of_the_conduction_band_bottom_percent": {"Al 3p": 4, "O 2p": 2, "P 3p": 1, "the rest": 93}, "shares_of_the_highest_filled_state_percent": {"O 2p": 98, "the rest": 1}, "shares_of_the_lowest_empty_state_percent": {"Al 3p": 2, "O 2p": 1, "P 3p": 1, "the rest": 97}}, "ground_state": {"method": "r²SCAN", "program": "our DFT code", "energy_above_hull_meV_per_atom": 2, "magnetic_order": "none"}, "notes_on_the_results": {"notes": ["The rest of the states lies in shells that aren't named, such as most elements' outer s, or in no orbital, as between the atoms. At the conduction-band bottom it is so large that the named shells are a poor description. Most metals' empty p shells aren't projected on, so their neighbours' counts and shares take in part of that weight."]}, "run_times": {"this_property": ["Our DFT code, r²SCAN single point with density of states (32 atoms, 60 k-points, 528-point k-mesh for the density of states): 52 s on 16 vCPUs (AMD EPYC)."]}}